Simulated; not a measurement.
{"material": "Fm-3m Co₂MnSi(111) on P6₃/mmc Zr₂InN(0001)", "family": "joints between two conductors", "design": {"substrate": "Zr2InN", "film": "Co2MnSi", "fit": 1}, "method": "One abrupt interface between two stoichiometric slabs in vacuum, at 0 K, with the film strained to the substrate. Each crystal was relaxed beforehand in r²SCAN+rVV10 in VASP. The learned potential PET-MAD ranked its faces and endings, and with D3 chose the arrangement, and but for a ferromagnet set the film's thinning and inner displacements and each slab's far face, which DFT holds as they are. r²SCAN+rVV10 in our DFT code (PAW, 480 eV, dipole correction) relaxed up to 6 Å on each side of the interface, and the same atoms of each slab alone, for up to three pairs of endings. The values are those of the pair with the highest work of separation less what its two cuts cost in the potential.", "check_against_measurements": {"summary": "The works were compared with published values for 30 pairs. The 6 pairs of solid elements, whose values rest on estimated surface energies, were 0.27 J/m² off (root mean square), but the 24 of a metal on a carbide, nitride or boride, mostly measured as liquid drops and then raised by 28% (the median by which the solid metals' calculated surface energies exceed their liquids' measured surface tensions), were 1.3 J/m² too high on average, and their differences hardly beat predicting none (1.15 against 1.26 J/m²). The work functions of 41 faces, nearly all of elements, were 0.31 eV off, and 0.11 eV too low on average. Works between other compounds, and the distance, are unchecked. About a fifth of the library was added after this comparison: most of its magnets, ordered alloys and semimetals, every crystal of over 24 atoms, and those with Pr, Nd or a noble gas.", "properties": {"work of separation": {"bar": "missed, with an error in a change of 1.18 J/m², against a bar of 0.45 and 1.44 for predicting no change", "least_change_taken_as_resolved": "1.45 J/m²"}, "contact potential": {"bar": "missed, with an error in a change of 0.41 eV, against a bar of 0.30 and 0.82 for predicting no change", "least_change_taken_as_resolved": "0.45 eV"}}}, "known_limit": "Where a line on other endings gives only their values, their warnings weren't printed. Such an ending may have a field, charge in its bands, next to no gap or rearranged atoms, as about half of those in a test of junctions did.", "warnings": ["Nothing tests whether the two crystals would react, or whether this interface could be grown. Other faces, endings or oxygen contents can give very different values."], "substrate": {"formula": "Zr2InN", "space_group": "P6_3/mmc", "lattice_lengths_A": [3.285, 3.285, 14.876], "face": "(0001)", "cells_in_the_ending": 1, "outer_planes_before_relaxing": "Zr, N at 1.3 Å, Zr at 2.5 Å", "bare_work_function_eV": 4.58}, "film": {"formula": "Co2MnSi", "space_group": "Fm-3m", "lattice_lengths_A": [5.573, 5.573, 5.573], "face": "(111)", "cells_in_the_ending": 1, "outer_planes_before_relaxing": "Co, Mn at 0.8 Å, Co at 1.6 Å, Si at 2.4 Å", "bare_work_function_eV": 3.64}, "fit": "3 cells of Co₂MnSi(111) on 4 of Zr₂InN(0001), with [11-2] along [11-20], in 37.4 Å² and 80 atoms; the film is strained by −3.7% and −3.7% in the plane and +4.1% along its normal", "values": {"work_of_separation_J_per_m2": 4.46, "shortest_distance_across_A": 2.38, "contact_potential_eV": -0.94}, "standard_errors": {"work_of_separation_J_per_m2": 0.62, "contact_potential_eV": 0.14, "shortest_distance_across_A": 0.08}, "definitions": {"work_of_separation_J_per_m2": "The energy to part the interface into two relaxed slabs, with the film still strained.", "shortest_distance_across_A": "The shortest distance between an atom of the substrate and one of the film.", "contact_potential_eV": "The film's work function less the substrate's, on the bare faces that join.", "standard_errors": "Rough allowances for tied endings, a field in a slab or charge in r²SCAN's bands. They aren't statistical, and leave out the method's own error."}, "search": ["the learned potential PET-MAD, with D3's dispersion, relaxed 48 placings of 6 pairs of endings, and has a work of separation of 4.68 J/m² for this one", "Zr₂InN ends, before relaxing and in one cell of its face, in Zr, N at 1.3 Å, Zr at 2.5 Å", "Co₂MnSi ends, before relaxing and in one cell of its face, in Co, Mn at 0.8 Å, Co at 1.6 Å, Si at 2.4 Å", "the potential has no spin, and was given Ni in place of Co", "in the search, ferromagnetic Co₂MnSi kept its bulk's structure throughout"], "other_endings": ["in the same DFT with Co₂MnSi ending in Si, Co at 0.8 Å, Mn at 1.6 Å, Co at 2.4 Å, which ranks 0.42 J/m² behind: contact potential +0.42 eV and work of separation 4.05 J/m²", "in the same DFT with Co₂MnSi ending in Mn, Co at 0.8 Å, Si at 1.6 Å, Co at 2.4 Å, which ranks 1.15 J/m² behind: contact potential −0.66 eV and work of separation 3.21 J/m²", "another pair of endings ties with the first, in this ranking or in the potential's alone, so its values could have come first"], "bonding": "shortest distance across 2.38 Å (Co–Zr, the film's atom first); contacts within 1.17 times their covalent radii and 0.7 Å of both atoms' shortest: Co–Zr 18.7 per nm² at 2.38–3.36 Å, Mn–Zr 16.0 per nm² at 2.89–3.31 Å", "structure": {"cell_A": [[6.571, 0.0, 0.0], [-3.285, 5.69, 0.0], [0.0, 0.0, 40.32]], "symbols": "In Zr N Zr In Zr N Zr In Zr N Zr In Zr N Zr In Zr N Zr In Zr N Zr In Zr N Zr In Zr N Zr Si Co Mn Co Si Co Mn Co Si Co Mn Co Si Co Mn Co Si Co Mn Co Si Co Mn Co Si Co Mn Co Si Co Mn Co Si Co Mn Co Si Co Mn Co Si Co Mn Co Si Co Mn Co", "substrate_atoms": 32, "positions_from_the_learned_potential_A": [[-0.0, 1.89, 6.7], [1.64, 0.95, 9.2], [3.28, 5.69, 10.42], [-0.0, 1.9, 11.69], [1.64, 0.95, 14.16], [0.03, 1.89, 16.61], [-3.23, 5.66, 17.84], [1.65, 0.95, 19.34], [-1.65, 4.73, 6.7], [-0.0, 3.79, 9.2], [4.93, 2.84, 10.42], [-1.64, 4.74, 11.69], [-0.0, 3.79, 14.16], [-1.64, 4.76, 16.62], [4.93, 2.84, 17.88], [-0.05, 3.88, 19.05], [3.28, 1.89, 6.7], [4.93, 0.95, 9.2], [-0.0, 5.69, 10.42], [3.29, 1.9, 11.69], [4.93, 0.95, 14.16], [3.28, 1.88, 16.62], [3.3, 0.05, 17.85], [5.04, 0.94, 19.04], [1.64, 4.73, 6.7], [3.28, 3.79, 9.2], [1.64, 2.84, 10.42], [1.64, 4.74, 11.69], [3.29, 3.79, 14.16], [1.65, 4.74, 16.6], [1.61, 2.82, 17.84], [3.24, 3.7, 19.07], [0.6, 2.89, 33.62], [1.69, 0.99, 32.78], [2.79, 2.89, 31.94], [0.6, 2.89, 31.1], [1.69, 0.99, 30.27], [2.79, 2.89, 29.43], [0.6, 2.89, 28.59], [1.69, 0.99, 27.76], [2.79, 2.89, 26.92], [0.6, 2.89, 26.08], [1.69, 0.99, 25.24], [2.79, 2.89, 24.41], [0.6, 2.89, 23.57], [1.69, 0.99, 22.73], [2.79, 2.89, 21.89], [0.6, 2.89, 21.06], [-2.69, 4.78, 33.62], [-1.59, 2.89, 32.78], [-0.5, 4.78, 31.94], [-2.69, 4.78, 31.1], [-1.59, 2.89, 30.27], [-0.5, 4.78, 29.43], [-2.69, 4.78, 28.59], [-1.59, 2.89, 27.76], [-0.5, 4.78, 26.92], [-2.69, 4.78, 26.08], [-1.59, 2.89, 25.24], [-0.5, 4.78, 24.41], [-2.69, 4.78, 23.57], [-1.59, 2.89, 22.73], [-0.5, 4.78, 21.89], [-2.69, 4.78, 21.06], [3.88, 0.99, 33.62], [1.69, 4.78, 32.78], [-0.5, 0.99, 31.94], [3.88, 0.99, 31.1], [1.69, 4.78, 30.27], [-0.5, 0.99, 29.43], [3.88, 0.99, 28.59], [1.69, 4.78, 27.76], [-0.5, 0.99, 26.92], [3.88, 0.99, 26.08], [1.69, 4.78, 25.24], [-0.5, 0.99, 24.41], [3.88, 0.99, 23.57], [1.69, 4.78, 22.73], [-0.5, 0.99, 21.89], [3.88, 0.99, 21.06]], "relaxed_positions_A": [[-0.0, 1.89, 6.7], [1.64, 0.95, 9.2], [3.28, 5.69, 10.42], [0.0, 1.9, 11.69], [1.64, 0.95, 14.16], [0.01, 1.88, 16.64], [-3.23, 5.67, 17.84], [1.65, 0.96, 19.38], [-1.65, 4.73, 6.7], [-0.0, 3.79, 9.2], [4.93, 2.84, 10.42], [-1.64, 4.74, 11.69], [0.0, 3.79, 14.16], [-1.64, 4.76, 16.63], [4.92, 2.84, 17.9], [-0.03, 3.85, 19.09], [3.28, 1.89, 6.7], [4.93, 0.95, 9.2], [-0.0, 5.69, 10.42], [3.29, 1.9, 11.69], [4.93, 0.95, 14.16], [3.27, 1.89, 16.63], [3.28, 0.05, 17.84], [4.99, 0.94, 19.08], [1.64, 4.73, 6.7], [3.28, 3.79, 9.2], [1.64, 2.84, 10.42], [1.64, 4.74, 11.69], [3.29, 3.79, 14.16], [1.64, 4.74, 16.62], [1.6, 2.82, 17.83], [3.25, 3.75, 19.1], [0.59, 2.89, 33.47], [1.69, 0.99, 32.63], [2.78, 2.89, 31.8], [0.59, 2.89, 30.96], [1.69, 0.99, 30.12], [2.78, 2.89, 29.29], [0.59, 2.89, 28.45], [1.69, 0.99, 27.61], [2.78, 2.89, 26.77], [0.6, 2.89, 25.99], [1.69, 0.99, 25.15], [2.79, 2.89, 24.32], [0.6, 2.89, 23.52], [1.69, 0.99, 22.74], [2.79, 2.89, 21.81], [0.63, 2.86, 21.16], [-2.69, 4.79, 33.47], [-1.6, 2.89, 32.63], [-0.5, 4.79, 31.8], [-2.69, 4.79, 30.96], [-1.6, 2.89, 30.12], [-0.5, 4.79, 29.29], [-2.69, 4.79, 28.45], [-1.6, 2.89, 27.61], [-0.5, 4.79, 26.77], [-2.69, 4.79, 25.99], [-1.59, 2.89, 25.15], [-0.5, 4.78, 24.32], [-2.69, 4.79, 23.51], [-1.59, 2.89, 22.73], [-0.5, 4.78, 21.8], [-2.68, 4.82, 21.15], [3.88, 0.99, 33.47], [1.69, 4.79, 32.63], [-0.5, 0.99, 31.8], [3.88, 0.99, 30.96], [1.69, 4.79, 30.12], [-0.5, 0.99, 29.29], [3.88, 0.99, 28.45], [1.69, 4.79, 27.61], [-0.5, 0.99, 26.77], [3.88, 0.99, 25.99], [1.69, 4.79, 25.15], [-0.5, 0.99, 24.31], [3.88, 0.99, 23.52], [1.69, 4.79, 22.73], [-0.5, 1.0, 21.79], [3.83, 0.99, 21.16]], "largest_force_eV_per_A": 0.051}, "run_times": ["structure search with the learned potential PET-MAD and D3 (80 atoms): 108 s on 16 vCPUs (AMD EPYC).", "r²SCAN+rVV10 relaxation of a slab in our DFT code, 8 runs (32 to 80 atoms): 30 to 2,640 s each on 16 vCPUs (AMD EPYC, Intel Xeon).", "r²SCAN+rVV10 single point of a slab in our DFT code, 7 runs (32 to 80 atoms): 75 to 1,523 s each on 16 vCPUs (AMD EPYC, Intel Xeon)."]}